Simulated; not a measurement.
{"formula": "Zr8Al", "space_group": "I4/mmm", "property": "electric field gradients and quadrupole couplings", "method": {"name": "r²SCAN", "program": "dft", "known_error": "In our tests on 74 crystals, 83 quadrupole couplings of various elements lay typically 10% from the measured ones, and within 25% four times in five, though small ones can be far off."}, "notes": ["The gradients are for atoms at rest. Vzz is the tensor's principal value of largest size. A coupling is the size of eQVzz/h, for the isotope's tabulated quadrupole moment Q (Stone, IAEA, INDC(NDS)-0833, 2021). A site's number counts its element's sites in the structure's order."], "caution": "Some of these results are doubtful; see the notes after them.", "structure": {"cell": {"a": 9.642, "c": 4.327}, "sites": [["Zr", "8h", 0.3383, 0.3383, 0], ["Zr", "8i", 0.3308, 0, 0], ["Al", "2a", 0, 0, 0]], "relaxed_in": "r²SCAN", "starting_structure": "a calculated one from the Alexandria database"}, "values": {"sites": {"Zr1": {"Vzz_1e21_V_per_m2": -3.09, "asymmetry": 0.9, "isotope": "91Zr", "quadrupole_coupling_size_MHz": 13.2, "highest_NQR_line_MHz": 3.54}, "Zr2": {"Vzz_1e21_V_per_m2": 1.32, "asymmetry": 0.2, "isotope": "91Zr", "quadrupole_coupling_size_MHz": 5.6, "highest_NQR_line_MHz": 1.67}, "Al": {"Vzz_1e21_V_per_m2": -0.62, "asymmetry": 0.0, "Vzz_axis": "along c", "isotope": "27Al", "quadrupole_coupling_size_MHz": 2.2, "highest_NQR_line_MHz": 0.66}}}, "ground_state": {"method": "r²SCAN", "program": "dft", "energy_above_hull_meV_per_atom": 47, "magnetic_order": "none"}, "notes_on_the_results": {"notes": ["By Löwdin's projections, Al's p orbital along the axis of Vzz holds 0.90 electrons, and the two across it 0.88 each on average. These counts move charge from anions to cations, so they compare only between sites with like neighbours, and to about 0.03 electron. In our tests an imbalance of under 0.2 electron followed the gradient poorly.", "At Zr1 and Zr2, a coarser mesh of k-points may change the gradient by up to a quarter, or by 0.04 × 10²¹ V/m² where it is small.", "Where the asymmetry is near 1, Vzz's sign and axis say little."]}, "run_times": {"this_property": ["r²SCAN single point with electric field gradients (9 atoms, 2,187 k-points): 14 s on 16 vCPUs (AMD EPYC).", "r²SCAN single point with electric field gradients (9 atoms, 1,029 k-points): 22 s on 4 vCPUs (AMD EPYC).", "r²SCAN single point (9 atoms, 648 k-points): 26 s on 4 vCPUs (AMD EPYC).", "Together these used 6.9 vCPU-minutes."]}}